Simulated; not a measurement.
{"material": "amorphous SiO₂/largely crystalline HfO₂ with an oxide layer of 75% La and 25% Sm", "family": "dipole layers between amorphous silica and largely crystalline hafnia", "design": {"dopant": "La", "codopant": "Sm", "share": 25}, "added_cations_1e14_per_cm2": {"La": 5.44, "Sm": 1.81}, "method": "Learned potentials made this structure. NEP89 quenched the two films, and PET-MAD relaxed them, and then, with every mass set to 25 u, melted the middle of the stack at 5000 K, held it at 3200 K for 4.5 ps, cooled it to 1400 K in 9 ps and then to 100 K, and relaxed it. r²SCAN in our DFT code at 500 eV (PAW, Γ point, dipole correction) then relaxed it for up to 12 steps, towards 0.12 eV/Å. Atoms tagged 0 stayed where the potentials put them, and those tagged 2 moved as one body. The undoped stacks' and crystalline oxides' values were calculated beforehand in our DFT code, with the same PAW files. A threshold shift is the vacuum step of a blank, which is the same stack with a layer of HfO₂, less this stack's. The learned potential is poor for open 4f shells, so it melted Y in place of Sm, and only the DFT relaxation tells the two apart. There Sm is trivalent, with its 4f electrons held in the core, so their levels are left out of the gap.", "check_against_measurements": "This method missed its check: for six elements, differences between mean shifts were 0.32 V off, where 0.25 was allowed and predicting no change gives 0.44. That supports a large change's direction, and not its size. The other quantities are unchecked. No measured shift was compared for Sm.", "limits": "There is no silicon channel, gate metal or fixed charge, and the layer was put at the interface by hand. The potentials have no explicit long-range electrostatics. PET-MAD's energies favour large dipoles more than r²SCAN's do, so it probably exaggerates differences between layers. The slab's free faces can set its gap. The melt's height is fixed by an assumed volume for each oxide, which the added thickness mostly repeats.", "note": "This is one small glass. Its step scatters from glass to glass by 0.6 to 1.2 V, depending on the layer, so only the mean of many is a prediction. A state's shares are as our DFT code divides it among the atoms, and another division would give other shares.", "caution": "Some of these results are doubtful; see the notes after them.", "zero_of_the_shifts": "The blank only adds HfO₂ to HfO₂, which should shift nothing, yet its vacuum step lies 0.26 ± 0.05 V from that of the stack with no layer, for an unknown cause. So the zero of these shifts is unsure by about that much, and those from the blank were mostly more negative than the measured ones.", "threshold_shift_of_all_cells_V": {"mean": -0.629, "standard_error": 0.072, "cells": 127, "mean_from_the_stack_with_no_layer": -0.373}, "r2SCAN": {"vacuum_step_hafnia_less_silica_eV": -1.391, "slab_gap_eV": 4.232, "highest_filled_state_shares": {"Si": 0.0, "O": 0.95, "Hf": 0.02, "Sm": 0.01, "La": 0.02}, "lowest_empty_state_shares": {"Si": 0.0, "O": 0.39, "Hf": 0.61, "Sm": 0.0, "La": 0.0}, "threshold_shift_V": -0.392, "largest_force_left_eV_per_angstrom": 0.109, "dopants": {"La": {"effective_coordination_number": 5.65, "oxygen_bond_angstrom": 2.446, "share_of_its_oxygens_on_Si": 0.55, "share_of_its_oxygens_on_Hf": 0.45}, "Sm": {"effective_coordination_number": 6.06, "oxygen_bond_angstrom": 2.36, "share_of_its_oxygens_on_Si": 0.85, "share_of_its_oxygens_on_Hf": 0.15}}, "Si_O_Si_bridges": 40, "oxygens_on_one_Si": 16, "O_O_bonds": 0}, "structure_from_the_learned_potentials": {"cell_angstrom": [10.5, 10.5, 30.0], "elements": "Si Si Si O O Si O Si O O O O O Si O Si O Si O O O Si O O Si O O O O O Si Si Si O Si Si O Si O O O O Si O Si O O O O O Si Si O O O Si Si O O O Si O O Si O O O O O O O O O O Hf O Hf Hf Hf O O Hf O O O O O O Hf Hf O Hf Hf O O Hf Hf O O Hf Hf Hf O O O Hf O Hf O Hf Hf O O O O O Hf O O Hf O O O O O O O O O O Hf O O O O O Hf O O Hf O O O Hf Sm La La La O O La La O O O O O O La O O O Sm O", "tags": "01111111100001010101110111110010001100111110011111000000000100001001011121112222112112211221212212122121211122121112112211112121121122212122222111111111111111111111", "positions_angstrom": [[6.223, 4.49, 6.772], [6.344, 4.631, 9.795], [8.325, 2.581, 11.033], [4.201, 2.568, 12.87], [2.2, 3.644, 15.489], [1.369, 5.571, 11.116], [1.061, 4.753, 9.73], [0.87, 3.049, 16.22], [5.913, 7.496, 14.671], [4.187, 0.811, 6.122], [7.568, 8.087, 6.224], [6.368, 3.982, 8.3], [7.666, 4.291, 6.024], [6.619, 6.56, 13.564], [9.73, 7.758, 7.705], [4.656, 1.145, 12.253], [4.166, 2.169, 8.316], [9.086, 8.451, 12.791], [9.373, 4.705, 7.959], [8.692, 9.824, 13.543], [2.685, 8.374, 14.049], [2.414, 9.72, 13.236], [4.89, 8.663, 6.577], [0.698, 6.598, 15.79], [10.134, 7.789, 15.501], [4.8, 4.784, 10.263], [0.343, 5.13, 12.242], [6.693, 9.142, 10.735], [3.679, 10.112, 8.415], [10.27, 10.38, 7.432], [7.304, 10.321, 9.702], [9.988, 9.17, 8.446], [6.169, 7.696, 7.032], [6.127, 0.39, 8.597], [6.284, 7.622, 10.21], [4.402, 5.857, 11.411], [9.416, 6.224, 5.675], [9.2, 7.764, 6.17], [9.483, 3.206, 10.11], [2.889, 5.508, 11.762], [7.365, 5.264, 14.23], [0.047, 9.262, 16.02], [0.933, 8.639, 10.713], [8.571, 9.499, 9.123], [10.389, 3.931, 8.971], [7.003, 6.096, 10.23], [7.929, 1.096, 10.489], [6.95, 3.51, 10.808], [1.324, 7.104, 10.661], [9.896, 8.677, 11.383], [9.216, 4.729, 6.329], [3.746, 9.859, 6.795], [6.428, 7.874, 8.656], [5.076, 3.48, 6.167], [2.205, 9.547, 6.255], [0.645, 10.102, 6.099], [0.906, 2.618, 6.43], [0.977, 9.071, 9.066], [0.717, 1.18, 5.627], [4.808, 7.351, 10.872], [3.995, 2.358, 6.696], [5.842, 6.102, 6.734], [2.51, 2.918, 6.304], [4.596, 0.791, 9.078], [4.428, 0.93, 10.664], [0.59, 2.769, 8.05], [10.373, 3.712, 5.753], [1.894, 9.503, 11.674], [10.183, 8.895, 5.404], [8.654, 7.311, 15.911], [6.205, 1.037, 12.719], [5.438, 5.68, 12.71], [9.756, 4.596, 22.774], [6.433, 8.54, 18.415], [8.242, 4.617, 19.366], [1.159, 8.444, 20.204], [1.007, 0.46, 23.067], [6.256, 8.369, 24.164], [2.752, 3.122, 24.166], [6.256, 9.843, 22.775], [5.854, 2.552, 15.162], [9.633, 1.829, 20.461], [6.255, 1.87, 22.581], [4.615, 5.701, 16.981], [4.472, 5.982, 20.902], [4.504, 1.826, 24.539], [1.006, 1.831, 24.539], [4.55, 0.659, 21.004], [6.159, 1.841, 20.521], [9.755, 3.124, 24.166], [2.757, 9.846, 22.78], [9.786, 7.428, 20.385], [6.252, 3.121, 24.166], [6.41, 0.814, 18.735], [1.006, 7.079, 24.54], [9.759, 8.373, 24.168], [7.957, 9.806, 19.182], [2.756, 1.873, 22.581], [4.424, 8.423, 20.019], [4.505, 0.459, 23.066], [4.503, 5.707, 23.06], [4.34, 4.597, 18.735], [6.259, 7.119, 22.577], [4.837, 3.018, 17.625], [8.001, 1.826, 24.537], [4.588, 9.775, 18.23], [7.884, 0.814, 15.951], [2.96, 1.854, 20.377], [8.006, 7.076, 24.533], [1.005, 5.712, 23.063], [2.779, 7.274, 20.457], [1.002, 4.273, 24.593], [2.471, 3.519, 19.312], [10.095, 3.649, 19.883], [1.04, 1.072, 20.774], [4.504, 4.267, 24.587], [0.978, 4.878, 19.046], [2.669, 6.072, 18.789], [9.762, 1.875, 22.583], [2.756, 8.371, 24.166], [3.134, 0.573, 18.842], [3.15, 8.744, 17.394], [7.775, 3.042, 20.459], [7.971, 0.547, 20.938], [8.004, 4.268, 24.589], [8.049, 5.928, 20.944], [9.758, 9.845, 22.779], [8.509, 2.791, 12.618], [10.162, 2.91, 15.108], [6.255, 4.593, 22.774], [6.148, 7.239, 20.378], [5.078, 0.204, 16.462], [4.507, 7.074, 24.533], [2.754, 7.122, 22.579], [9.766, 7.125, 22.58], [10.092, 7.662, 13.804], [8.004, 5.708, 23.062], [9.43, 0.784, 18.796], [2.752, 4.595, 22.778], [8.005, 0.457, 23.066], [4.508, 9.516, 24.591], [8.004, 9.517, 24.592], [1.008, 9.521, 24.596], [6.582, 2.139, 16.967], [10.001, 0.663, 14.939], [0.973, 9.991, 18.218], [6.503, 10.066, 14.573], [3.492, 1.825, 15.284], [7.711, 7.46, 12.687], [7.872, 8.413, 20.652], [9.839, 4.981, 14.154], [6.8, 6.311, 16.744], [0.994, 5.958, 20.908], [9.532, 8.683, 18.765], [7.617, 3.809, 17.565], [9.69, 6.034, 18.898], [3.932, 10.45, 13.124], [1.538, 0.363, 13.977], [3.0, 6.994, 15.849], [1.142, 1.478, 16.611], [6.318, 5.646, 19.064], [4.738, 3.182, 20.317], [6.362, 3.321, 13.245], [0.411, 4.109, 17.319]]}, "structure_after_r2SCAN": {"cell_angstrom": [10.5, 10.5, 30.0], "elements": "Si Si Si O O Si O Si O O O O O Si O Si O Si O O O Si O O Si O O O O O Si Si Si O Si Si O Si O O O O Si O Si O O O O O Si Si O O O Si Si O O O Si O O Si O O O O O O O O O O Hf O Hf Hf Hf O O Hf O O O O O O Hf Hf O Hf Hf O O Hf Hf O O Hf Hf Hf O O O Hf O Hf O Hf Hf O O O O O Hf O O Hf O O O O O O O O O O Hf O O O O O Hf O O Hf O O O Hf Sm La La La O O La La O O O O O O La O O O Sm O", "tags": "01111111100001010101110111110010001100111110011111000000000100001001011121112222112112211221212212122121211122121112112211112121121122212122222111111111111111111111", "positions_angstrom": [[6.223, 4.49, 6.772], [6.346, 4.612, 9.784], [8.331, 2.556, 10.992], [4.078, 2.277, 12.942], [2.288, 3.508, 15.597], [1.426, 5.544, 11.037], [1.106, 4.725, 9.665], [0.896, 2.839, 16.106], [5.905, 7.368, 14.579], [4.187, 0.811, 6.122], [7.568, 8.087, 6.224], [6.368, 3.982, 8.3], [7.666, 4.291, 6.024], [6.61, 6.435, 13.484], [9.73, 7.758, 7.705], [4.616, 0.93, 12.23], [4.166, 2.169, 8.316], [9.084, 8.235, 12.654], [9.373, 4.705, 7.959], [8.728, 9.651, 13.322], [2.698, 8.026, 13.923], [2.519, 9.437, 13.208], [4.89, 8.663, 6.577], [0.514, 6.282, 15.691], [10.048, 7.556, 15.41], [4.796, 4.742, 10.224], [0.318, 5.181, 12.103], [6.688, 9.122, 10.725], [3.679, 10.112, 8.415], [10.27, 10.38, 7.432], [7.297, 10.306, 9.696], [9.988, 9.17, 8.446], [6.169, 7.696, 7.032], [6.127, 0.39, 8.597], [6.286, 7.597, 10.207], [4.391, 5.804, 11.374], [9.416, 6.224, 5.675], [9.2, 7.764, 6.17], [9.502, 3.207, 10.112], [2.901, 5.385, 11.757], [7.365, 5.158, 14.173], [0.144, 8.975, 15.898], [0.986, 8.526, 10.656], [8.571, 9.499, 9.123], [10.389, 3.931, 8.971], [7.005, 6.069, 10.196], [7.958, 1.077, 10.455], [6.958, 3.475, 10.766], [1.55, 7.054, 10.519], [9.935, 8.383, 11.267], [9.216, 4.729, 6.329], [3.746, 9.859, 6.795], [6.428, 7.874, 8.656], [5.076, 3.48, 6.167], [2.205, 9.547, 6.255], [0.645, 10.102, 6.099], [0.906, 2.618, 6.43], [0.977, 9.071, 9.066], [0.717, 1.18, 5.627], [4.809, 7.303, 10.864], [3.995, 2.358, 6.696], [5.842, 6.102, 6.734], [2.51, 2.918, 6.304], [4.596, 0.791, 9.078], [4.342, 0.876, 10.643], [0.59, 2.769, 8.05], [10.373, 3.712, 5.753], [1.868, 9.391, 11.684], [10.183, 8.895, 5.404], [8.524, 7.351, 15.847], [6.197, 0.906, 12.562], [5.426, 5.573, 12.656], [9.716, 4.182, 22.552], [6.395, 8.141, 18.229], [8.226, 4.227, 19.161], [1.143, 8.055, 20.034], [0.967, 0.046, 22.845], [6.216, 7.955, 23.942], [2.712, 2.708, 23.944], [6.216, 9.429, 22.553], [5.908, 2.144, 15.061], [9.591, 1.444, 20.241], [6.215, 1.456, 22.359], [4.612, 5.356, 16.767], [4.427, 5.571, 20.682], [4.464, 1.412, 24.317], [0.966, 1.417, 24.317], [4.508, 0.263, 20.783], [6.119, 1.446, 20.318], [9.716, 2.71, 23.944], [2.717, 9.432, 22.559], [9.763, 7.05, 20.186], [6.213, 2.707, 23.944], [6.38, 0.418, 18.55], [0.966, 6.665, 24.318], [9.719, 7.959, 23.946], [7.935, 9.41, 18.973], [2.716, 1.459, 22.359], [4.406, 8.026, 19.853], [4.465, 0.045, 22.844], [4.463, 5.293, 22.838], [4.314, 4.224, 18.489], [6.219, 6.705, 22.355], [4.82, 2.629, 17.42], [7.962, 1.412, 24.316], [4.562, 9.387, 18.05], [7.927, 0.487, 15.856], [2.933, 1.485, 20.149], [7.967, 6.662, 24.311], [0.965, 5.298, 22.842], [2.758, 6.881, 20.231], [0.962, 3.859, 24.371], [2.433, 3.134, 19.063], [10.075, 3.268, 19.71], [1.01, 0.678, 20.515], [4.464, 3.853, 24.365], [0.944, 4.498, 18.857], [2.63, 5.692, 18.545], [9.722, 1.461, 22.361], [2.716, 7.957, 23.944], [3.137, 0.241, 18.604], [3.097, 8.356, 17.284], [7.741, 2.632, 20.22], [7.94, 0.139, 20.728], [7.964, 3.854, 24.367], [7.989, 5.523, 20.74], [9.718, 9.431, 22.558], [8.513, 2.747, 12.582], [10.356, 2.687, 14.838], [6.215, 4.179, 22.552], [6.122, 6.83, 20.185], [5.072, -0.205, 16.3], [4.467, 6.66, 24.311], [2.714, 6.708, 22.357], [9.726, 6.711, 22.358], [9.999, 7.424, 13.724], [7.964, 5.294, 22.84], [9.364, 0.428, 18.575], [2.712, 4.181, 22.556], [7.965, 0.043, 22.844], [4.468, 9.102, 24.369], [7.964, 9.103, 24.37], [0.968, 9.107, 24.374], [6.649, 1.766, 16.845], [10.066, 0.418, 14.787], [0.968, 9.671, 18.083], [6.506, 9.842, 14.378], [3.516, 1.559, 15.353], [7.656, 7.319, 12.546], [7.841, 8.014, 20.444], [9.808, 4.719, 13.952], [6.786, 6.101, 16.612], [0.97, 5.559, 20.693], [9.536, 8.327, 18.6], [7.617, 3.458, 17.361], [9.639, 5.676, 18.715], [4.062, 10.094, 13.016], [1.758, 0.099, 14.032], [2.861, 6.585, 15.747], [1.144, 1.277, 16.536], [6.285, 5.248, 18.866], [4.706, 2.783, 20.076], [6.257, 3.184, 13.194], [0.208, 3.82, 17.155]]}, "notes_on_the_results": {"known_limit": "Where our DFT code holds a lanthanide's 4f shell in the core, it uses pslibrary's PAW files with an added f projector. That projector was set by agreement with VASP, so a repeat in VASP isn't wholly independent. "}, "run_times": ["melt and quench of 2 cells with the learned potential PET-MAD, 64 runs (164 atoms): 2,258 to 6,462 s each on 4 vCPUs (AMD EPYC, Intel Xeon).", "r²SCAN relaxation in our DFT code, 128 runs (164 atoms): 135 to 974 s each on 16 vCPUs (AMD EPYC, Intel Xeon).", "HSE06 single point in our DFT code, 4 runs (164 atoms): 419 to 680 s each on 16 vCPUs (AMD EPYC, Intel Xeon)."]}